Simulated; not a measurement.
{"title": "Electromigration barriers: the Si adatom on CoSi2(311)", "crystal": {"formula": "CoSi2", "structure": "fluorite", "space group": "Fm-3m (225)", "r²SCAN conventional cell's edges in Å, and its angles": [5.316, 5.316, 5.316, 90.0, 90.0, 90.0]}, "face": "An ideal cut, bare and relaxed, with no search for a reconstruction or segregation. It has Si outermost. Of this plane's 3 ideal cuts it's the lowest in r²SCAN, at the exact composition. Those cuts are all between whole layers. A face with only part of its top layer wasn't among them, and can be lower.", "method": "Plane-wave PAW DFT, in a periodic slab of 85 atoms, 8.6 Å thick, with its lowest layers held, about 15 Å of vacuum and a dipole correction, at the perfect crystal's lattice at 0 K, with no spin–orbit coupling or zero-point energy. The learned potential PET-MAD proposed the starting structures, and gives none of the values. Structures and vibrations are r²SCAN's, with collinear spin in a defect's cell, started on its Co, with 0.25 eV of Gaussian smearing and k-points about 0.25 Å⁻¹ apart. Energies are single points on an interpolated mesh that is twice as fine, extrapolated from 0.15 eV of smearing to none, each with a search for lower electronic and magnetic states at 0.28 Å⁻¹. PBEsol and RPBE take those structures, scaled to their own volumes of the crystal. The smooth cutoff's middle is 510 eV in r²SCAN and 390 eV in the others. The vibrations of form 2 were run separately, in 10 minutes on an H100, and aren't among its listed runs.", "lab_check": "This method missed its lab check. The main method differed from 11 measured barriers of a metal's own adatom, on faces of Al, Cu, Ir, Rh and W, by 22% on average (9 too high), and gave no value for 1 more. Our limit for passing is 20%. Vacancies, formation energies and compounds' faces are unchecked.", "our_tests": "In r²SCAN, on pure metals, larger slabs moved 47 defects' easiest barriers on average by 5% of their mean size (0.29 eV at most, and 8 by over 10%), their formation energies by 10% (0.22 eV, and 22), and 39 activation energies by 4% (0.28 eV, and 7). Denser k-points moved barriers and activation energies by under 1% on average, and δD's prefactor by up to twofold. Compounds' faces weren't tested so. A search can miss a lower form or route. ", "about": "As this defect travels it carries 1 Si atom with it. A migration barrier is the highest saddle of the lowest route found on which the defect advances without end, over the lowest form that has the same atoms, which needn't lie on that route. How much it carries depends on its number too, so the activation energy adds its formation energy, with atoms taken from or given to the bulk. That is an effective energy at 300 °C, with the chemical potentials that the bulk's single defects set at the exact composition. δD is its number per area in equilibrium, with its vibrations' entropy, times its diffusion coefficient and an atom's volume, on a terrace with no steps or thermal expansion. Neither δD nor the activation energy is given where it forms for under 0.15 eV in this slab, since a face with so cheap a defect wouldn't stay as it was cut. Rates are from classical harmonic transition-state theory, with the forms in equilibrium with each other, and are poor for barriers under about 0.15 eV. All methods use r²SCAN's vibrations of all the free atoms, in which any mode under 1.0 THz counts as that, but for a saddle's unstable one. Diffusion is that of a walk on the listed hops. A hop with no prefactor of its own takes that of r²SCAN's limiting one, and a form with no vibrations of its own takes the entropy of r²SCAN's lowest. The walk's count of parallel paths can be threefold off. The temperatures stand for a working chip, an accelerated test and the hottest step in making its wiring, at zero pressure. The current's force isn't calculated here. Lengths are in Å, volumes in Å³, charges in e and moments in μB. Bader charges are rough, and are left out where the program found their basins unstable.", "search": {"about": "The potential tried the extra atom's hops, alone and in exchange with a neighbour. The defect could have at most two further misplaced atoms or empty sites, within about 5 Å, and no deeper than 1.6 Å. It sought no saddle over 7 eV. r²SCAN screened the likely hops by single points, and refined the lowest routes by climbing-image elastic bands.", "on the potential": {"forms": 10, "elastic bands": 185}, "in r²SCAN": {"single points": 18, "relaxations": 4, "elastic bands": 3}}, "supercell": [[9.3966, -6.233, 0.0], [9.3966, 6.233, 0.0], [0.0, 0.0, 24.0]], "top layers of the clean face, in r²SCAN": {"Si": {"mean Bader charge": 0.31}, "Co": {"mean Bader charge": -0.98}}, "forms, with energies over each method's lowest": [{"form": 1, "energy, eV": {"r²SCAN": 0.0, "PBEsol": 0.0, "RPBE": 0.02}, "in r²SCAN": {"parts": [{"part": "Si adatom", "height over the top": 0.83, "straight beneath": "Si, 4.6 down", "neighbours": {"Si": "2 at 2.43, 1 at 2.44, 1 at 2.56"}, "Bader charge": -0.03}], "structure": {"elements, in order": "Si25Co10Si36Co15", "positions": [[1.8793, 0.5666, 6.5], [11.276, -1.1333, 7.3013], [13.1553, -2.8332, 8.1027], [11.276, -4.5331, 8.904], [0.0, 0.0, 9.7054], [5.638, 0.5666, 6.5], [15.0346, -1.1333, 7.3013], [7.5173, 3.3998, 8.1027], [5.638, 1.6999, 8.904], [3.7587, 0.0, 9.7054], [9.3966, 0.5666, 6.5], [9.3966, 5.0997, 7.3013], [11.276, 3.3998, 8.1027], [9.3966, 1.6999, 8.904], [7.5173, 0.0, 9.7054], [13.1553, 0.5666, 6.5], [3.7587, -1.1333, 7.3013], [5.638, -2.8332, 8.1027], [13.1553, 1.6999, 8.904], [11.276, 0.0, 9.7054], [16.914, 0.5666, 6.5], [7.5173, -1.1333, 7.3013], [9.3966, -2.8332, 8.1027], [7.5173, -4.5331, 8.904], [15.0346, 0.0, 9.7054], [3.7587, 1.1333, 7.702], [11.276, -2.2665, 9.3047], [7.5173, 1.1333, 7.702], [15.0346, -2.2665, 9.3047], [11.276, 1.1333, 7.702], [9.3966, 3.9665, 9.3047], [15.0346, 1.1333, 7.702], [3.7587, -2.2665, 9.3047], [9.3966, -5.0997, 7.702], [7.5173, -2.2665, 9.3047], [13.1557, -1.7069, 10.5081], [11.276, -3.391, 11.3079], [3.7573, 1.1275, 12.12], [13.1515, -0.5639, 12.8969], [11.2759, -2.2085, 13.6886], [3.7189, 2.2734, 14.4825], [1.8792, 0.5088, 15.2202], [7.5147, 4.5346, 10.495], [5.6302, 2.8337, 11.3072], [7.5105, 1.1221, 12.1046], [16.9109, -0.5626, 12.8757], [15.0272, -2.2194, 13.7428], [7.4847, 2.2489, 14.4139], [5.6227, 0.6305, 15.1124], [11.2759, 4.5459, 10.4945], [9.3966, 2.8318, 11.3087], [11.276, 1.1397, 12.0933], [1.8794, -0.5369, 12.887], [9.3868, 4.0281, 13.7104], [11.2759, 2.266, 14.4165], [9.3804, 0.7158, 15.1029], [5.6406, -1.6984, 10.4949], [13.1552, 2.8318, 11.3086], [15.0414, 1.122, 12.1046], [5.6409, -0.5627, 12.8757], [3.7684, -2.2051, 13.7106], [15.0674, 2.249, 14.4137], [13.1714, 0.7161, 15.1028], [9.3962, -1.7069, 10.508], [7.525, -3.3993, 11.3072], [9.3981, -5.1056, 12.1199], [9.4006, -0.5638, 12.8969], [7.5247, -2.2195, 13.7428], [9.436, -3.9597, 14.4822], [16.9293, 0.6302, 15.1127], [1.879, 2.8392, 15.9578], [1.8794, 0.5744, 10.9015], [13.1642, -2.8274, 12.5285], [9.3901, -6.2303, 14.1465], [5.6355, 0.5678, 10.8981], [7.5135, 3.4078, 12.5067], [3.7651, 0.0028, 14.1467], [9.3951, 0.5674, 10.9079], [11.2759, 3.4278, 12.5198], [7.5122, 0.0033, 14.1468], [13.1568, 0.5674, 10.9079], [5.6416, -2.8253, 12.5066], [11.276, 0.0523, 14.1362], [16.9164, 0.5678, 10.8981], [9.3877, -2.8274, 12.5285], [15.0396, 0.0034, 14.147]]}}}, {"form": 2, "energy, eV": {"r²SCAN": 0.15, "PBEsol": 0.18, "RPBE": 0.0}, "in r²SCAN": {"parts": [{"part": "Si adatom", "height over the top": 0.99, "straight beneath": "Co, 2.5 down", "neighbours": {"Si": "3 at 2.37", "Co": "1 at 2.48"}}], "other atoms far off any site, with that distance": [["Si", 0.92], ["Co", 0.83]], "its vibrations' entropy over form 1's, in k": 0.9, "its share of these defects at 300 °C": 0.11}}, {"form": 3, "energy, eV": {"r²SCAN": 0.38, "PBEsol": 0.2, "RPBE": 0.24}, "in r²SCAN": {"parts": [{"part": "Si adatom", "height over the top": 0.19, "straight beneath": "Si, 4.8 down", "neighbours": {"Co": "2 at 2.34", "Si": "1 at 2.46, 1 at 2.67, 1 at 2.68, 2 at 2.73"}}], "other atoms far off any site, with that distance": [["Si", 0.68]]}}], "hops, with energies likewise": [{"hop": 1, "from form": 1, "to form": 3, "moves": ["Si goes 1.84 Å, from Si's site to off the sites", "Si goes 1.76 Å, from off the sites to Si's site"], "saddle, eV": {"r²SCAN": 0.69, "PBEsol": 0.58, "RPBE": 0.57}}, {"hop": 2, "from form": 1, "to form": 1, "moves": ["Si goes 2.49 Å, from off the sites to Si's site", "Si goes 2.49 Å, from Si's site to off the sites"], "saddle, eV": {"r²SCAN": 0.79, "PBEsol": 0.72, "RPBE": 0.63}, "r²SCAN Vineyard prefactor from form 1, THz": 6.7}, {"hop": 3, "from form": 3, "to form": 1, "moves": ["Si goes 2.87 Å"], "saddle, eV": {"r²SCAN": 1.04, "PBEsol": 0.85, "RPBE": 0.89}, "r²SCAN Vineyard prefactor from form 1, THz": 110.0}], "directions": {"along [0-11]": {"the hops in one period of r²SCAN's route, each in some orientation and sense": [2], "limiting hop": {"r²SCAN": 2, "PBEsol": 2, "RPBE": 2}, "migration barrier, eV": {"r²SCAN": 0.79, "PBEsol": 0.72, "RPBE": 0.63, "spread": "0.16 eV, or 22% of their mean size"}, "rates": {"r²SCAN unstable mode, i THz": 1.1, "r²SCAN Vineyard prefactor from form 1, in the fixed cell, THz": 6.7, "prefactor in a method with another limiting hop or lowest form, from r²SCAN's vibrations of those, as used, THz": {"RPBE": 2.7}, "log10 of the passages over one such saddle each way, per second, over the number of defects in the lowest form": {"100 °C": {"r²SCAN": 2.1, "PBEsol": 3.1, "RPBE": 3.9, "spread": 1.8}, "300 °C": {"r²SCAN": 5.9, "PBEsol": 6.5, "RPBE": 6.9, "spread": 1.0}, "400 °C": {"r²SCAN": 6.9, "PBEsol": 7.4, "RPBE": 7.7, "spread": 0.8}}}, "log10 of the defect's own diffusion coefficient at 300 °C, in cm²/s": {"r²SCAN": -9.0, "PBEsol": -8.2, "RPBE": -8.1}, "limiting saddle, in r²SCAN": {"moving atoms": [{"element": "Si", "off the straight line": 0.27, "neighbours": {"Si": "1 at 2.26, 2 at 2.35, 1 at 2.73", "Co": "1 at 2.66, 1 at 2.87"}, "Bader charge": -0.12}, {"element": "Si", "off the straight line": 0.27, "neighbours": {"Si": "1 at 2.26, 2 at 2.35, 1 at 2.73", "Co": "1 at 2.66, 1 at 2.87"}, "Bader charge": -0.12}], "structure": {"elements, in order": "Si25Co10Si36Co15", "positions": [[1.8793, 0.5666, 6.5], [11.276, -1.1333, 7.3013], [13.1553, -2.8332, 8.1027], [11.276, -4.5331, 8.904], [0.0, 0.0, 9.7054], [5.638, 0.5666, 6.5], [15.0346, -1.1333, 7.3013], [7.5173, 3.3998, 8.1027], [5.638, 1.6999, 8.904], [3.7587, 0.0, 9.7054], [9.3966, 0.5666, 6.5], [9.3966, 5.0997, 7.3013], [11.276, 3.3998, 8.1027], [9.3966, 1.6999, 8.904], [7.5173, 0.0, 9.7054], [13.1553, 0.5666, 6.5], [3.7587, -1.1333, 7.3013], [5.638, -2.8332, 8.1027], [13.1553, 1.6999, 8.904], [11.276, 0.0, 9.7054], [16.914, 0.5666, 6.5], [7.5173, -1.1333, 7.3013], [9.3966, -2.8332, 8.1027], [7.5173, -4.5331, 8.904], [15.0346, 0.0, 9.7054], [3.7587, 1.1333, 7.702], [11.276, -2.2665, 9.3047], [7.5173, 1.1333, 7.702], [15.0346, -2.2665, 9.3047], [11.276, 1.1333, 7.702], [9.3966, 3.9665, 9.3047], [15.0346, 1.1333, 7.702], [3.7587, -2.2665, 9.3047], [9.3966, -5.0997, 7.702], [7.5173, -2.2665, 9.3047], [13.1553, -1.7351, 10.5542], [11.2876, -3.391, 11.3122], [3.7586, 1.1292, 12.0933], [13.1553, -0.5533, 12.9113], [11.2574, -2.1096, 13.6459], [4.888, 2.4349, 15.0812], [1.8028, 0.2431, 15.3004], [7.5211, 4.5247, 10.5076], [5.6263, 2.842, 11.3123], [7.5247, 1.0987, 12.0954], [16.9145, -0.5582, 12.878], [15.0532, -2.1098, 13.6459], [7.5145, 2.1559, 14.3909], [5.7144, 0.2432, 15.3004], [11.2763, 4.5545, 10.4787], [9.4053, 2.8352, 11.3054], [11.2771, 1.1761, 12.0865], [1.8903, -0.5128, 12.8939], [9.4065, 3.9733, 13.7027], [11.2794, 2.3147, 14.4127], [9.4006, 0.6787, 15.1174], [5.6377, -1.6785, 10.4787], [13.1553, 2.817, 11.2853], [15.0335, 1.1761, 12.0865], [5.6269, -0.5128, 12.8939], [3.7586, -2.0815, 13.6847], [15.0312, 2.3146, 14.4128], [13.1554, 0.7178, 15.1213], [9.3928, -1.7083, 10.5076], [7.5086, -3.3979, 11.3054], [9.3892, -5.1343, 12.0954], [9.3961, -0.5582, 12.878], [7.5074, -2.2597, 13.7026], [9.3997, -4.0771, 14.3909], [16.9099, 0.6791, 15.1173], [2.6294, 2.4348, 15.0808], [1.8784, 0.5775, 10.9013], [13.1552, -2.8796, 12.6083], [9.3586, -6.3012, 14.1325], [5.6389, 0.5775, 10.9012], [7.5246, 3.3873, 12.5335], [3.7586, 0.1927, 14.1902], [9.4062, 0.5665, 10.8992], [11.3091, 3.4647, 12.4915], [7.5552, -0.0683, 14.1325], [13.1553, 0.5441, 10.9123], [5.6048, -2.7683, 12.4915], [11.2733, 0.0984, 14.1095], [16.9044, 0.5665, 10.8991], [9.3893, -2.8456, 12.5335], [15.0374, 0.0983, 14.1093]]}}}, "across [0-11]": {"the hops in one period of r²SCAN's route, each in some orientation and sense": [3, 1], "limiting hop": {"r²SCAN": 3, "PBEsol": 3, "RPBE": 3}, "migration barrier, eV": {"r²SCAN": 1.04, "PBEsol": 0.85, "RPBE": 0.89, "spread": "0.19 eV, or 21% of their mean size"}, "rates": {"r²SCAN unstable mode, i THz": 2.7, "r²SCAN Vineyard prefactor from form 1, in the fixed cell, THz": 110.0, "prefactor in a method with another limiting hop or lowest form, from r²SCAN's vibrations of those, as used, THz": {"RPBE": 45.0}, "log10 of the passages over one such saddle each way, per second, over the number of defects in the lowest form": {"100 °C": {"r²SCAN": 0.0, "PBEsol": 2.6, "RPBE": 1.6, "spread": 2.6}, "300 °C": {"r²SCAN": 4.9, "PBEsol": 6.6, "RPBE": 5.8, "spread": 1.7}, "400 °C": {"r²SCAN": 6.3, "PBEsol": 7.7, "RPBE": 7.0, "spread": 1.4}}}, "log10 of the defect's own diffusion coefficient at 300 °C, in cm²/s": {"r²SCAN": -9.2, "PBEsol": -7.5, "RPBE": -8.4}, "limiting saddle, in r²SCAN": {"moving atoms": [{"element": "Si", "off the straight line": 0.44, "neighbours": {"Co": "1 at 2.31", "Si": "1 at 2.45, 1 at 2.55, 1 at 2.61"}, "Bader charge": 0.21}], "structure": {"elements, in order": "Si25Co10Si36Co15", "positions": [[1.8793, 0.5666, 6.5], [11.276, -1.1333, 7.3013], [13.1553, -2.8332, 8.1027], [11.276, -4.5331, 8.904], [0.0, 0.0, 9.7054], [5.638, 0.5666, 6.5], [15.0346, -1.1333, 7.3013], [7.5173, 3.3998, 8.1027], [5.638, 1.6999, 8.904], [3.7587, 0.0, 9.7054], [9.3966, 0.5666, 6.5], [9.3966, 5.0997, 7.3013], [11.276, 3.3998, 8.1027], [9.3966, 1.6999, 8.904], [7.5173, 0.0, 9.7054], [13.1553, 0.5666, 6.5], [3.7587, -1.1333, 7.3013], [5.638, -2.8332, 8.1027], [13.1553, 1.6999, 8.904], [11.276, 0.0, 9.7054], [16.914, 0.5666, 6.5], [7.5173, -1.1333, 7.3013], [9.3966, -2.8332, 8.1027], [7.5173, -4.5331, 8.904], [15.0346, 0.0, 9.7054], [3.7587, 1.1333, 7.702], [11.276, -2.2665, 9.3047], [7.5173, 1.1333, 7.702], [15.0346, -2.2665, 9.3047], [11.276, 1.1333, 7.702], [9.3966, 3.9665, 9.3047], [15.0346, 1.1333, 7.702], [3.7587, -2.2665, 9.3047], [9.3966, -5.0997, 7.702], [7.5173, -2.2665, 9.3047], [13.1543, -1.694, 10.491], [11.2729, -3.3886, 11.3189], [3.7517, 1.1686, 12.1036], [13.1537, -0.5015, 12.9298], [11.315, -2.0928, 13.7558], [3.8128, 2.2882, 14.4287], [1.8853, 0.7013, 15.25], [7.5146, 4.5361, 10.4948], [5.6102, 2.8399, 11.3022], [7.507, 1.1029, 12.097], [16.9307, -0.5886, 12.8872], [15.0407, -2.1883, 13.7366], [7.4788, 2.2208, 14.4255], [5.6465, 0.6125, 15.131], [11.2741, 4.5497, 10.4731], [9.3876, 2.796, 11.2597], [11.2756, 1.1235, 12.1099], [1.9046, -0.5673, 12.8669], [9.3712, 3.8626, 13.6078], [11.2978, 2.467, 14.503], [9.3266, 0.6808, 15.1562], [5.6415, -1.6838, 10.4734], [13.1567, 2.824, 11.2752], [15.0456, 1.135, 12.0992], [5.6167, -0.5637, 12.8768], [3.7541, -2.2112, 13.6721], [15.0428, 2.3065, 14.4125], [13.2139, 0.7156, 15.1602], [9.3967, -1.7366, 10.5517], [7.548, -3.3933, 11.3274], [9.4081, -5.1438, 12.1543], [9.4214, -0.5483, 12.9327], [7.4682, -2.2387, 13.7395], [9.4257, -4.1519, 14.4919], [16.9579, 0.6253, 15.1251], [10.5537, -7.8238, 15.7307], [1.8751, 0.5844, 10.912], [13.1388, -2.7696, 12.526], [5.6237, 0.577, 10.9021], [7.4851, 3.3822, 12.4907], [3.7368, 0.0543, 14.1364], [9.3984, 0.5285, 10.9153], [11.2757, 3.3894, 12.4304], [7.5059, -0.0348, 14.1094], [13.1582, 0.5596, 10.9081], [5.6265, -2.8168, 12.455], [11.2821, 0.1866, 14.2425], [16.9333, 0.5717, 10.9207], [9.4334, -2.8549, 12.662], [15.0715, 0.0504, 14.1472], [9.438, -6.4837, 14.2182]]}}}}, "for reference, copper's adatom on (111), calculated alike": {"migration barrier, eV": {"r²SCAN": 0.05, "PBEsol": 0.05, "RPBE": 0.05}, "activation energy, with its formation, eV": {"r²SCAN": 0.94, "PBEsol": 0.99, "RPBE": 0.75}}, "doubts": ["In r²SCAN the Co vacancy on (311) forms for under 0.15 eV, so in equilibrium this face wouldn't stay as it was cut.", "Some of these results are doubtful; see the notes after them."], "notes_on_the_results": {"doubts": ["In r²SCAN the Si adatom on (311) forms for under 0.15 eV, so in equilibrium this face wouldn't stay as it was cut."]}, "run_times": ["r²SCAN relaxation of the crystal, and its stresses in each functional, in the DFT code (3 atoms): 21 s on 16 vCPUs (AMD EPYC).", "r²SCAN relaxation of the clean face in the DFT code (17 atoms): 28 s on 16 vCPUs (Intel Xeon).", "r²SCAN relaxation (85 atoms): 41 s on 16 vCPUs (Intel Xeon 6975P-C).", "r²SCAN single point, with a search for lower electronic states, in the DFT code (85 atoms): 1,338 s on 16 vCPUs (Intel Xeon).", "PBEsol single point, with a search for lower electronic states, in the DFT code, 7 runs (85 to 86 atoms): 14 to 20 s each on one H100.", "RPBE single point, with a search for lower electronic states, in the DFT code, 7 runs (85 to 86 atoms): 17 to 21 s each on one H100.", "r²SCAN vibrations in the DFT code (85 atoms): 66 s on one H100.", "search for forms and paths on a learned potential (86 atoms): 2,624 s on 16 vCPUs (AMD EPYC).", "r²SCAN single points on proposed structures in the DFT code, 3 runs (86 atoms): 797 to 1,234 s each on 16 vCPUs (Intel Xeon).", "r²SCAN relaxation, 5 runs (86 atoms): 12 to 33 s each on one H100.", "r²SCAN climbing-image elastic band in the DFT code, 5 runs (86 atoms): 89 to 102 s each on one H100.", "r²SCAN single point, with a search for lower electronic states, in the DFT code, 6 runs (86 atoms): 32 to 58 s each on one H100.", "r²SCAN vibrations, for some of the atoms, in the DFT code, 5 runs (86 atoms): 3,252 to 15,286 s each on 16 vCPUs (AMD EPYC, Intel Xeon).", "r²SCAN vibrations, for some of the atoms, in the DFT code, 10 runs (86 atoms): 138 to 187 s each on one H100.", "r²SCAN vibrations, for some of the atoms, in the DFT code, in which at least one calculation stopped for want of memory, 2 runs: 573 to 830 s each on 16 vCPUs (Intel Xeon).", "search for forms and paths on a learned potential (86 atoms): 2,900 s on 32 vCPUs (AMD EPYC).", "r²SCAN single points on proposed structures in the DFT code (86 atoms): 33 s on one H100.", "r²SCAN climbing-image elastic band in the DFT code (86 atoms): 1,939 s on 16 vCPUs (AMD EPYC)."]}